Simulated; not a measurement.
{"formula": "Cu6OF11", "space_group": "P1", "property": "relaxed structure and formation energy", "method": {"name": "r²SCAN", "program": "dft", "known_error": "On oxides and halides in our tests, it missed measured formation enthalpies by 0.07 eV per atom and volumes by 1% on average. Its competing phases and elements may have used any of our builds. Put on one zero, their energies agreed within 0.13 meV per atom in nine of ten, but about one magnetic run in fifty ended in another state."}, "notes": ["The hull is built from a list of measured and predicted phases of these elements, in the same method. Most of those were relaxed by a learned potential and then loosely by DFT, which in a few left the potential's cell as it was.", "In our tests the cohesive energies of 22 transition metals missed by 0.4 eV per atom on average, and a compound carries its elements' errors in proportion.", "A label such as Cu1 counts that element's sites, in the structure's order.", "The formation energy is relative to fcc Cu, O₂ molecules and F₂ molecules.", "r²SCAN can choose the wrong magnetic order, or give one to a crystal that really has none."], "caution": "Some of these results are doubtful; see the notes after them.", "values": {"formation_energy_eV_per_atom": -1.683, "energy_above_hull_meV_per_atom": 42, "cohesive_energy_eV_per_atom": 3.68, "band_gap_eV": 0.4, "density_g_per_cm3": 5.02, "volume_Å3_per_atom": 11.15, "magnetic_order": "antiferromagnetic", "kind_of_order_is_decided_in_this_method": true, "net_moment_μB_per_formula_unit": 0.0, "dimensions_of_bonding": 3, "is_polar": true, "nearest_neighbours_Å": {"Cu–O": 1.84, "Cu–F": 1.87}, "neighbours": {"Cu1 and Cu2": "1 O at 1.84 to 1.86 Å and 5 F (3 at 1.92 to 1.99 and 2 at 2.25 to 2.36 Å) [CuOF₅ octahedron, uneven bonds, angles 76 to 107°]", "Cu3": "5 F (4 at 1.89 to 1.93 and 1 at 2.29 Å) and 1 O at 1.97 Å [CuF₅O octahedron, uneven bonds, angles 74 to 107°]", "Cu4 and Cu5": "6 F (4 at 1.87 to 1.92 and 2 at 2.25 to 2.30 Å) [CuF₆ octahedron, uneven bonds, angles 79 to 102°]", "Cu6": "6 F (4 at 1.90 to 1.94 and 2 at 2.30 to 2.31 Å) [CuF₆ octahedron, uneven bonds, angles 73 to 106°]", "O": "3 Cu (1 at 1.84, 1 at 1.86 and 1 at 1.97 Å)", "F1, F6 and F7": "3 Cu (2 at 1.92 to 1.94 and 1 at 2.29 to 2.36 Å, the nearest two 126 to 135° apart)", "F2, F3, F4, F5, F8, F9 and F11": "3 Cu (2 at 1.87 to 1.94 and 1 at 2.25 to 2.31 Å, the nearest two 129 to 140° apart)", "F10": "3 Cu (1 at 1.94, 1 at 1.99 and 1 at 2.30 Å, the nearest two 135° apart)"}, "shortest_distances_of_other_pairs_Å": {"Cu–Cu": 3.06}, "lowest_mixture_of_other_formulas": [{"formula": "CuF2", "space_group": "P2_1/c", "share_of_atoms": 0.833, "formation_energy_eV_per_atom": -1.833, "structure_is_from": "the Materials Project"}, {"formula": "Cu2OF2", "space_group": "C2/c", "share_of_atoms": 0.139, "formation_energy_eV_per_atom": -1.414, "structure_is_from": "our own calculations"}, {"formula": "O2", "space_group": "C2/m", "share_of_atoms": 0.028, "formation_energy_eV_per_atom": -0.028, "structure_is_from": "the Materials Project"}], "energy_above_that_mixture_meV_per_atom": 42}, "structure": {"cell": {"a": 5.538, "b": 5.896, "c": 6.949, "alpha": 76.39, "beta": 72.77, "gamma": 69.45}, "sites": [["Cu", "1a", 0, 0, 0], ["Cu", "1a", 0.0057, 0.0065, 0.5204], ["Cu", "1a", 0.3135, 0.3122, 0.6797], ["Cu", "1a", 0.3307, 0.3353, 0.1787], ["Cu", "1a", 0.6593, 0.6623, 0.8432], ["Cu", "1a", 0.6645, 0.668, 0.3471], ["O", "1a", 0.1118, 0.0803, 0.7198], ["F", "1a", 0.0163, 0.6051, 0.6823], ["F", "1a", 0.2363, 0.2649, 0.967], ["F", "1a", 0.3085, 0.7146, 0.0091], ["F", "1a", 0.3614, 0.9485, 0.3511], ["F", "1a", 0.4238, 0.4008, 0.3946], ["F", "1a", 0.5566, 0.5715, 0.6385], ["F", "1a", 0.6448, 0.0518, 0.6745], ["F", "1a", 0.6865, 0.2793, 0.0229], ["F", "1a", 0.7583, 0.7442, 0.0536], ["F", "1a", 0.9114, 0.927, 0.3027], ["F", "1a", 0.9723, 0.392, 0.3345]], "relaxed_in": "r²SCAN", "before_relaxation": {"source": "a calculated one from the Materials Project", "space_group": "P1", "cell": {"a": 5.548, "b": 5.836, "c": 6.941, "alpha": 76.19, "beta": 72.94, "gamma": 69.63}, "sites": [["Cu", "1a", 0, 0, 0], ["Cu", "1a", 0.0057, 0.0118, 0.52], ["Cu", "1a", 0.3157, 0.3166, 0.6765], ["Cu", "1a", 0.3337, 0.3353, 0.1766], ["Cu", "1a", 0.66, 0.6656, 0.8451], ["Cu", "1a", 0.668, 0.6689, 0.3491], ["O", "1a", 0.1389, 0.0567, 0.7184], ["F", "1a", 0.0146, 0.6067, 0.6766], ["F", "1a", 0.226, 0.262, 0.9715], ["F", "1a", 0.3135, 0.7143, 0.0181], ["F", "1a", 0.3668, 0.9507, 0.343], ["F", "1a", 0.4341, 0.4059, 0.3887], ["F", "1a", 0.55, 0.5733, 0.6434], ["F", "1a", 0.6462, 0.0497, 0.6819], ["F", "1a", 0.6915, 0.2845, 0.0116], ["F", "1a", 0.7742, 0.744, 0.0515], ["F", "1a", 0.9051, 0.93, 0.3039], ["F", "1a", 0.9742, 0.3888, 0.3455]]}}, "notes_on_the_results": {"notes": ["DFT reaches this structure both by itself and after a learned potential has taken the relaxation's first steps. No distortion of lower symmetry was looked for, except any that an order of spins or orbitals brings, so the crystal may be unstable against one.", "Through their 1 O and 5 F, Cu1 to Cu3 each share edges with 2 Cu, and corners with 8 Cu (Cu–O/F–Cu 122 to 140°). Through their 6 F, Cu4 to Cu6 each share edges with 2 Cu, and corners with 8 Cu (Cu–F–Cu 122 to 140°).", "Another structure of this formula, one from the Materials Project in space group P1 too, lies 4 meV per atom below the crystal, which counts as a tie, and has nearly the same volume.", "Against the structure on which the magnetic orders were first compared, the lowest one's relaxation shifts atoms by up to 0.15 Å.", "Whether the band gap is direct is left open, since the calculated cell, of 36 atoms, is nearly 6 copies of a smaller one, whose bands it folds together.", "Without a U, the gap in r²SCAN of a compound with moments on an open d shell can be several times too narrow."]}, "run_times": {"relaxation_and_ground_state": ["The learned potential PET-MAD, first guess at the structure, which DFT may not use (18 atoms): 15 s on 4 vCPUs (Intel Xeon).", "r²SCAN single point, 65 runs: from 11 s (18 atoms, 48 k-points, spin-polarised) to 99 s (36 atoms, 120 k-points, spin-polarised) on 16 vCPUs, summing to 35 min.", "r²SCAN relaxation, 8 runs (spin-polarised): from 21 s (18 atoms, 48 k-points, 5 steps) to 2.1 min (36 atoms, 60 k-points, 6 steps) on 16 vCPUs (AMD EPYC), summing to 10 min.", "r²SCAN single point with band energies, 2 runs (36 atoms, 120 k-points, spin-polarised): 83 s (bands at 29 k-points) and 3.4 min (bands at 171 k-points) on 16 vCPUs (AMD EPYC).", "Together these used 13 vCPU-hours."]}}